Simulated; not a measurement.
{"formula": "CsInSe2", "space_group": "C2/c", "property": "Bader charges", "method": {"name": "r²SCAN+rVV10, with Bader's analysis of the density", "program": "our DFT code", "known_error": "In our tests on over 100 crystals, our DFT code's and VASP's mean charges of an element differed by 0.01 e in the median, and by about 0.3 e at most, in perchlorates, where our DFT code's match a calculation with all the electrons."}, "notes": ["A Bader charge is not an oxidation state: in a salt it's usually smaller, and in an alloy it also counts how the atoms share the space.", "Our own script averages the atoms' charges, and gives any maximum of the density on a bond between two like atoms of a non-metal or metalloid to those atoms.", "The remaining notes are on the crystal's structure and ground state.", "The gap in r²SCAN+rVV10 is typically 20 to 30% too narrow, by our tests."], "values": {"mean_charges_e": {"Cs": 0.81, "In": 1.12, "Se": -0.96}, "mean_basin_volumes_Å3": {"Cs": 39.0, "In": 20.8, "Se": 40.5}}, "structure": {"cell": {"a": 11.581, "b": 11.581, "c": 17.05, "beta": 99.72}, "sites": [["Cs", "8f", 0.036, 0.1869, 0.3949], ["Cs", "8f", 0.215, 0.4372, 0.1091], ["In", "8f", 0.1033, 0.1885, 0.6653], ["In", "8f", 0.1454, 0.4373, 0.8344], ["Se", "4e", 0, 0.424, 0.25], ["Se", "4e", 0, 0.95, 0.25], ["Se", "8f", 0.0448, 0.3132, 0.9301], ["Se", "8f", 0.2056, 0.0627, 0.5707], ["Se", "8f", 0.237, 0.1872, 0.2501]], "relaxed_in": "r²SCAN+rVV10", "starting_structure": "a calculated one from the Materials Project"}, "ground_state": {"method": "r²SCAN+rVV10", "program": "our DFT code", "energy_above_hull_meV_per_atom": 0, "magnetic_order": "none"}, "run_times": {"this_property": ["Our DFT code, r²SCAN+rVV10 single point with Bader charges (32 atoms, 48 k-points): 49 s on 16 vCPUs (AMD EPYC)."]}}